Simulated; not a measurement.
{"formula": "Ba2MnSnO6", "space_group": "Fm-3m", "property": "electric field gradients and quadrupole couplings", "method": {"name": "r²SCAN+U (U = 1.7 eV on Mn)", "program": "dft", "known_error": "In our tests on 74 crystals, none a known magnet or with a U, 83 quadrupole couplings lay typically 10% from the measured ones, but small ones can be far off, and in four salts with nearly degenerate d orbitals Fe's Mössbauer splittings were mostly 1.6 to 3 times too large."}, "notes": ["The gradients are for atoms at rest. Vzz is the tensor's principal value of largest size. A coupling is the size of eQVzz/h, for the isotope's tabulated quadrupole moment Q (Stone, IAEA, INDC(NDS)-0833, 2021).", "Spin–orbit coupling is left out, which can move the gradients at and beside Sn. In our tests it moved some heavy elements' by next to nothing, and Bi's in Bi₂Se₃ by over half.", "The gradients are those of the magnetic state, whose order, uneven filling of the orbitals or slight distortion can give a site a gradient or an asymmetry that the structure's symmetry forbids. Where it makes a site's atoms differ, the largest is given. An NQR line leaves out the hyperfine field of that order, which would split it.", "The remaining notes are on the crystal's structure and ground state.", "In our tests on oxides, the gap in r²SCAN with a U missed measured ones by 0.5 eV on average, and was about as often too wide as too narrow.", "r²SCAN+U can choose the wrong magnetic order, or give one to a crystal that really has none."], "values": {"sites": {"Ba": {"Vzz_1e21_V_per_m2": 0.016, "asymmetry": 0.0, "isotope": "137Ba", "quadrupole_coupling_size_MHz": 0.093, "highest_NQR_line_MHz": 0.046}, "Mn": {"Vzz_1e21_V_per_m2": -0.011, "asymmetry": 0.0, "isotope": "55Mn", "quadrupole_coupling_size_MHz": 0.086, "highest_NQR_line_MHz": 0.026}, "Sn": {"Vzz_1e21_V_per_m2": 0.021, "asymmetry": 0.0}, "O": {"Vzz_1e21_V_per_m2": 12.8, "asymmetry": 0.0, "Vzz_axis": "along ⟨100⟩ (along its bonds to Mn and Sn)", "isotope": "17O", "quadrupole_coupling_size_MHz": 7.9, "highest_NQR_line_MHz": 2.37}}}, "structure": {"cell": {"a": 8.035}, "sites": [["Ba", "8c", 0.25, 0.25, 0.25], ["Mn", "4a", 0, 0, 0], ["Sn", "4b", 0.5, 0.5, 0.5], ["O", "24e", 0.2418, 0, 0]], "relaxed_in": "r²SCAN+U (U = 1.7 eV on Mn)", "starting_structure": "a calculated one from the Alexandria database"}, "ground_state": {"method": "r²SCAN+U", "program": "dft", "energy_above_hull_meV_per_atom": 71, "magnetic_order": "antiferromagnetic"}, "notes_on_the_results": {"notes": ["Among the atoms of O, Vzz lies along 3 different directions.", "By Löwdin's projections, O's p orbital along the axis of Vzz holds 1.48 electrons, and the two across it 1.77 each on average. These counts move charge from anions to cations, so they compare only between sites with like neighbours, and to about 0.03 electron. In our tests such counts followed large changes of a gradient, but not always those of about 10%."]}, "run_times": {"this_property": ["r²SCAN+U single point with electric field gradients (20 atoms, 216 k-points, spin-polarised): 18 s on 16 vCPUs (AMD EPYC).", "r²SCAN+U single point (20 atoms, 216 k-points, spin-polarised): 23 s on 16 vCPUs (AMD EPYC).", "Together these used 11 vCPU-minutes."]}}